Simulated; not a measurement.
{"formula": "BaCaBiI", "space_group": "R-3m", "property": "band gap", "method": {"name": "HSE06, without phonons or spin–orbit coupling, but for the values that name the coupling", "program": "dft", "known_error": "In our tests on 56 compounds of Tl, Pb or Bi, HSE06 without spin–orbit coupling missed the measured gap by 0.5 eV on average, and was usually too wide."}, "notes": ["The change that spin–orbit coupling makes to the gap is from HSE06 made self-consistent with it.", "In our tests on 16 gaps under 4 eV, HSE06 with the coupling was 0.2 eV narrower than measured on average, and it can be 1 eV narrower in an ionic crystal.", "Coordinates of k are in the reciprocal axes of the conventional cell."], "structure": {"cell": {"a": 5.317, "c": 42.012}, "sites": [["Ba", "6c", 0, 0, 0.0998], ["Ca", "6c", 0, 0, 0.3057], ["Bi", "6c", 0, 0, 0.3833], ["I", "6c", 0, 0, 0.1975]], "relaxed_in": "r²SCAN+rVV10", "starting_structure": "a calculated one from the Alexandria database"}, "values": {"band_gap_eV": 2.31, "gap_type": "indirect", "valence_top_at": "Γ", "conduction_bottom_at": "zone-boundary point k = (0, 0.5, 1)", "least_direct_gap_eV": 2.43, "least_direct_gap_at": "zone-boundary point k = (0, 0.5, 1)", "band_gap_with_spin_orbit_eV": 1.83, "least_direct_gap_with_spin_orbit_eV": 1.99}, "ground_state": {"method": "r²SCAN+rVV10", "program": "dft", "energy_above_hull_meV_per_atom": 34, "band_gap_eV": 2.02, "band_gap_with_spin_orbit_eV": 1.6, "magnetic_order": "none"}, "run_times": {"this_property": ["HSE06 single point with band energies, 2 runs (8 atoms): 13 s (16 k-points, bands at 1 k-point) and 15 s (49 k-points, bands at 4 k-points) on 16 vCPUs.", "HSE06+SOC single point with band energies (8 atoms, 16 k-points, bands at 1 k-point): 94 s on 16 vCPUs (Intel Xeon).", "Together these used 33 vCPU-minutes."]}}